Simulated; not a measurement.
{"stack_from_the_bottom_up": "Ru(0001) | 7 atomic planes of N-terminated rock-salt TaN(111) | Ru(0001)", "subject": "The electrical resistance and the adhesion of a thin crystalline layer between two conductors, as at the floor of a via in a chip's wiring.", "series": ["Conductors on both sides of 7 atomic planes of N-terminated rock-salt TaN(111) (what changes is the conductor, and with it the match of the lattices)", "Liners between two crystals of Ru(0001) (what changes is the liner, which is one sheet, a film of about 1 nm, or a few such films)"], "method": {"structure": "Plane-wave PAW r²SCAN in our DFT code, at 0 K, with a smooth cutoff centred on 510 eV and no spin–orbit coupling. The slab has 61 atoms and 25 Å², with vacuum beyond it and a dipole correction. Its crystals share one plane lattice, at which each bulk was relaxed along the normal. Each lead's outer planes keep that bulk's spacing, and the upper ones move as one block. The rest was relaxed with 28 k-points in the plane and 0.2 eV of Gaussian smearing, without spin.", "search": "The search had two stages. In the first, the learned potentials PET-MAD-XS and PET-MAD tried 360 relaxations and short anneals. Those varied each crystal's translation and twin, and the number of each lead's atoms at its face (by whole formula units), which come from or go to its bulk. They kept only unmixed forms whose crystals stayed near their sites beneath their outermost atoms, of which r²SCAN relaxed 5. But this face of TaN can rebuild, so in the second stage it relaxed 12 starts that were made by a fixed rule. Under a perfect face of the conductor, one Ta atom of the outer plane, or about a third, two thirds or all of them, were lifted 1.9 Å, through the N plane. In another start that N plane was slipped sideways. Each was done at both of the film's faces. One more Ta was lifted in the first stage's lowest form, and in the second's for as long as that gained. A face that then had several out was tried with one fewer and with none. A slip that ended low was tried with the first stage's other counts of atoms too. On the relaxations' k-points the second stage's lowest ended 0.70 J/m² (42% of the least work that is given) under the first's, and the lowest on finer k-points is given. Each of those starts had one translation and twin, so a lower form may well exist, and no barrier to rebuilding was calculated. The quoted tests of the search, the relaxed depth and the occupations don't cover a rebuilt form such as this one. The faces' cuts, their orientation and the repeat were chosen, and no deeper mixing or reaction was tried.", "resistance": "Landauer transmission at zero bias between two semi-infinite perfect crystals, from plane-wave PAW DFT in our DFT code, in r²SCAN, PBEsol and LAK (the meta-GGA of Lebeda, Aschebrock and Kümmel), all on one structure. The junction's potential comes from a slab of 105 atoms, with about 15 Å or more of each crystal, k-points that span 38 Å or more, a Gaussian smearing of 0.1 eV and no search for lower electronic states. Each crystal's potential comes from a bulk run of its own. The plane waves fade out smoothly around 510 eV in r²SCAN, 480 eV in PBEsol and 570 eV in LAK. The conductance per area, G, is averaged over the electrons' energies at 300 K, with the atoms at rest, and is summed over 3,223 inequivalent k-points in r²SCAN, which the program refined. With G₁ and G₂ the perfect crystals' ballistic conductances, the specific resistance is 1/G − (1/G₁ + 1/G₂)/2, a formula that takes the arriving electrons' directions to be randomised. 1 fΩ m² is 10⁻¹⁵ Ω m².", "adhesion": "The work of adhesion parts two materials. A bare lead is left with a perfect, pure face, for which any atoms come from or go to its bulk, and a film stays on its other side. The film's lower face was relaxed bare both from its form in the stack and with its outer three planes put back on their sites. The first ended 0.96 J/m² (57% of that work) higher, and the second is used. The film's upper face was relaxed bare both from its form in the stack and with its outer three planes put back on their sites. The first ended 0.96 J/m² (57% of that work) higher, and the second is used. Each half keeps the stack's plane lattice, and was shaken and relaxed by r²SCAN, with no search for reconstructions. The energies are single points with 66 k-points and 0.15 eV of smearing, extrapolated to none, each with a search for lower electronic states, which tries other magnetic orders in r²SCAN only. PBEsol and RPBE use r²SCAN's structures, scaled evenly to their own mean volume of the two leads."}, "checks_and_errors": {"resistance": "This method missed its lab check. On sharp joins of 27 pairs of elemental metals, the main method differed from the resistances measured in cold, mostly sputtered multilayers by a factor of 1.8 on average, with 16 too high, and several off by over threefold. A magnet counted by a quarter of the sum of its two spins' resistances. Without the 4 pairs that mix most in those samples the mean factor was 1.6. Where two pairs' measurements differ by over 75%, it ordered them rightly 83% of the time. Through a layer of h-BN it was many orders of magnitude under the one measurement, whose transferred sheet may not have been in clean contact. We found no usable measurement for a conducting liner, a residue or a compound's join. As a second code, SIESTA with TBtrans repeated 88 of our smaller junctions in PBEsol, on the same structures and by the same formula. Of those, 53 had a liner or residue, and 81 were drawn at random. It gave no result on 2 more. It hadn't finished 2 more. Our DFT code's whole resistance differed from SIESTA's by a median 1.9%, and by at most 17%.", "adhesion": "Works of adhesion missed our lab check, on 12 similar pairs, nearly all with Cu. Clean cells at 0 K differed from the measurements, most of which were made hot, by 99% of their size on average (10 too high).", "our_tests_of_these_stacks": "In 12 stacks, longer leads with refined k-points moved the resistance by under 4%, but by 9% through graphene. In eight, denser k-points moved the work by under 1%. Relaxing 4 Å more of each lead moved the work by up to 3%, and the resistance by up to 4% in six joins and by 5, 9 and 21% through three crystalline films. In 11 such stacks drawn at random, a search of twice the effort from another seed found a form over 0.01 J/m² lower once, by 0.08 J/m². The match matters more: Mo(001) | TiN(001) | Mo(001) had about three times the resistance and twice the adhesion with Mo[100] along TiN[110], atom for atom, as with their cube axes aligned, at 8:9 cells.", "limits": "The film has no vacancies or grain boundaries, and its atoms are at rest, so it lacks a real film's own resistivity, and its resistance needn't rise with its thickness. A real liner is often amorphous, off its formula or oxidised. A small repeat has no widely spaced misfit dislocations, and fixes the crystals' orientation and strain. Against most of our conductors the main method rebuilds this face of TaN, which can raise the resistance severalfold or more, while PBEsol often prefers it whole. A real interface needn't reach its lowest form, so the values are only a rough guide to one."}, "layers_in_r²SCAN": {"lower Ru": {"crystal": "hcp", "surface_cells": 4, "principal_strains_in_the_plane_percent": [-0.1, -0.1], "strain_along_the_normal_percent": 0.1}, "TaN": {"crystal": "rock salt", "surface_cells": 3, "principal_strains_in_the_plane_percent": [0.3, 0.3], "height_from_its_lowest_atom_to_its_highest_A": 8.93, "mean_and_largest_distance_of_an_atom_from_its_crystal's_site_A": [0.57, 1.94], "least_angle_between_its_closest_rows_of_metal_atoms_and_those_of_the_crystal_below_deg": 30}, "upper Ru": {"crystal": "hcp", "surface_cells": 4, "principal_strains_in_the_plane_percent": [-0.1, -0.1], "strain_along_the_normal_percent": 0.1, "least_angle_between_its_closest_rows_of_metal_atoms_and_those_of_the_crystal_below_deg": 30}, "atoms_added_to_the_lower_and_the_upper_lead's_perfect_face": [0, 0]}, "resistance": {"by_method": {"r²SCAN": {"specific_resistance_fOhm_m2": 49.3, "conductance_per_fOhm_m2": 0.02004, "perfect_crystal's_ballistic_conductance_per_fOhm_m2": 1.68, "percent_of_channels_reflected": 98.8, "program's_estimate_of_the_k_sum's_error_in_the_conductance_percent": 0.9}, "PBEsol": {"specific_resistance_fOhm_m2": 36.7, "conductance_per_fOhm_m2": 0.02684, "perfect_crystal's_ballistic_conductance_per_fOhm_m2": 1.67, "percent_of_channels_reflected": 98.4, "program's_estimate_of_the_k_sum's_error_in_the_conductance_percent": 1.0}, "LAK": {"specific_resistance_fOhm_m2": 58.2, "conductance_per_fOhm_m2": 0.01702, "perfect_crystal's_ballistic_conductance_per_fOhm_m2": 1.69, "percent_of_channels_reflected": 99.0, "program's_estimate_of_the_k_sum's_error_in_the_conductance_percent": 0.9}}, "range_across_methods_as_percent_of_their_mean": 44.8, "what_it_adds_to_a_via_of_10_by_10_nm_in_r²SCAN_ohm": 493}, "adhesion": {"lower Ru | TaN": {"work_of_adhesion_J_m2": {"r²SCAN": 1.68, "PBEsol": 1.17, "RPBE": 1.17}, "work_functions_of_the_parted_faces_in_r²SCAN_eV": {"lower half": 4.96, "upper half": 5.52}}, "TaN | upper Ru": {"work_of_adhesion_J_m2": {"r²SCAN": 1.68, "PBEsol": 1.17, "RPBE": 1.17}, "work_functions_of_the_parted_faces_in_r²SCAN_eV": {"lower half": 5.52, "upper half": 4.96}}}, "other_low_forms": [{"r²SCAN_energy_over_the_given_form_J_m2": 0.006, "r²SCAN_specific_resistance_fOhm_m2": 23.2, "notes": ["At the TaN's face with the upper Ru, 2 of the outer plane's 3 Ta atoms in a repeat lie 1.8 Å out from their sites, beyond the outer N plane's mean height."]}, {"r²SCAN_energy_over_the_given_form_J_m2": 0.702, "PBEsol_single_point_energy_over_the_given_form_J_m2": -0.962, "RPBE_single_point_energy_over_the_given_form_J_m2": 1.024, "r²SCAN_specific_resistance_fOhm_m2": 3.48, "notes": ["It's the lowest relaxed form whose crystals are whole, and rebuilt ones that aren't listed may lie under it."]}], "with_copper_for_comparison": {"Cu(111) | 7 atomic planes of N-terminated rock-salt TaN(111) | Cu(111)": {"specific_resistance_fOhm_m2": {"r²SCAN": 22.6, "PBEsol": 15.2, "LAK": 30.4}, "least_work_of_adhesion_J_m2": {"r²SCAN": 1.38, "PBEsol": 1.23, "RPBE": 0.7}, "notes": ["Its TaN's face is rebuilt, and its lowest whole form has 5.77 fΩ m² in r²SCAN.", "In r²SCAN a form that is only 0.026 J/m² higher has 0.23 times this resistance, so the value hangs on which of them forms.", "In r²SCAN its transmission changes by a factor of 1.6 within 0.1 eV of the Fermi level, so its resistance may be sensitive to the smearing and the functional."]}}, "bonds_and_charges_in_r²SCAN": {"lower Ru | TaN": {"their_ranges_of_heights_A": [0.04, 0.91], "pairs_of_the_two_materials": {"Ru-N": {"shortest_A": 3.28}, "Ru-Ta": {"shortest_A": 2.76, "within_3.48_A": {"per_nm2": 23.8, "mean_A": 2.77}}}, "atoms_at_the_interface": {"lower Ru": {"Ru": {"atoms": 4, "mean_bader_charge_e": -0.28}}, "TaN": {"N": {"atoms": 3, "mean_bader_charge_e": -1.58}, "Ta": {"atoms": 2, "mean_bader_charge_e": 2.06}}}}, "TaN | upper Ru": {"their_ranges_of_heights_A": [0.9, 0.04], "pairs_of_the_two_materials": {"N-Ru": {"shortest_A": 3.28}, "Ta-Ru": {"shortest_A": 2.77, "within_3.48_A": {"per_nm2": 23.8, "mean_A": 2.77}}}, "atoms_at_the_interface": {"TaN": {"Ta": {"atoms": 2, "mean_bader_charge_e": 2.06}, "N": {"atoms": 3, "mean_bader_charge_e": -1.58}}, "upper Ru": {"Ru": {"atoms": 4, "mean_bader_charge_e": -0.28}}}}, "the leads' deeper relaxed planes": {"lower Ru": {"Ru": {"atoms": 8, "mean_bader_charge_e": 0.01}}, "upper Ru": {"Ru": {"atoms": 8, "mean_bader_charge_e": 0.01}}}, "net_bader_charge_e_per_nm2": {"lower Ru": -4.1, "TaN": 8.2, "upper Ru": -4.1}}, "notes": ["In r²SCAN a form that is only 0.006 J/m² higher has 0.47 times this resistance, so the value hangs on which of them forms.", "In r²SCAN its transmission changes by a factor of 2.2 within 0.1 eV of the Fermi level, so its resistance may be sensitive to the smearing and the functional.", "At the TaN's face with the lower Ru, 2 of the outer plane's 3 Ta atoms in a repeat lie 1.9 Å out from their sites, beyond the outer N plane's mean height. So that face is N-terminated only as it was cut. Beneath that N plane, one level of the TaN is crossed by only 3 Ta–N bonds under 2.6 Å, for the crystal's 9.", "At the TaN's face with the upper Ru, 2 of the outer plane's 3 Ta atoms in a repeat lie 1.9 Å out from their sites, beyond the outer N plane's mean height. So that face is N-terminated only as it was cut. Beneath that N plane, one level of the TaN is crossed by only 3 Ta–N bonds under 2.6 Å, for the crystal's 9.", "In single points by PBEsol, a form with whole crystals is lower.", "The TaN is partly rebuilt, with its atoms 0.6 Å from its crystal's sites on average, and up to 1.9 Å.", "Its work is counted to the lower of two forms of the bare TaN, rebuilt or as cut, and so needn't be that of a quick cleavage. No cut within the TaN was tried, though one through its thinned Ta plane may well be weaker.", "The TaN's first layer, whose spacing and charges are given, takes in any Ta that lies as far out as some of its N."], "structure": {"about": "The relaxed slab. Its first 8 atoms and its next 8 are perfect crystal, which the lower and the upper lead continue.", "cell_A": [[5.4007, 0.0, 0.0], [-2.7003, 4.6771, 0.0], [0.0, 0.0, 42.0]], "atoms_A": [["Ru", 2.61, 0.0, 7.531], ["Ru", 1.26, 2.339, 7.531], ["Ru", 5.311, 0.0, 7.531], ["Ru", 3.961, 2.339, 7.531], ["Ru", 1.26, 3.898, 5.398], ["Ru", 2.61, 1.559, 5.398], ["Ru", -1.44, 3.898, 5.398], ["Ru", -0.09, 1.559, 5.398], ["Ru", 3.59, 2.983, 33.769], ["Ru", 4.94, 0.645, 33.769], ["Ru", 0.89, 2.983, 33.769], ["Ru", 2.24, 0.645, 33.769], ["Ru", -0.46, 2.204, 35.901], ["Ru", -1.811, 4.542, 35.901], ["Ru", 2.24, 2.204, 35.901], ["Ru", 0.889, 4.542, 35.901], ["N", 1.724, 3.117, 17.095], ["N", 1.714, 0.044, 17.055], ["N", 4.374, 1.564, 17.053], ["Ta", 2.63, 1.526, 17.964], ["Ta", -0.083, 3.129, 16.238], ["Ta", 5.302, 0.001, 16.181], ["N", 3.434, 3.07, 19.603], ["N", 3.393, 0.22, 19.467], ["N", 0.908, 1.609, 19.6], ["Ta", 4.345, 1.773, 20.821], ["Ta", 1.563, 3.39, 20.287], ["Ta", 1.568, 0.168, 20.818], ["N", 0.004, 3.248, 21.697], ["N", 2.464, 4.67, 21.698], ["N", 2.726, 1.371, 21.87], ["Ta", 0.896, 1.437, 25.06], ["Ta", 3.588, 2.99, 25.114], ["Ta", 0.889, 4.556, 23.328], ["N", 1.784, 3.023, 24.217], ["N", -0.879, 4.538, 24.244], ["N", 4.476, 1.41, 24.241], ["Ru", 1.226, 3.896, 13.923], ["Ru", 2.611, 1.562, 13.879], ["Ru", -1.423, 3.875, 13.918], ["Ru", -0.074, 1.594, 13.919], ["Ru", 2.613, 0.018, 11.8], ["Ru", 1.271, 2.33, 11.8], ["Ru", 5.31, 0.002, 11.77], ["Ru", 3.947, 2.335, 11.799], ["Ru", 1.257, 3.896, 9.675], ["Ru", 2.611, 1.563, 9.653], ["Ru", -1.434, 3.899, 9.674], ["Ru", -0.091, 1.567, 9.674], ["Ru", -0.425, 2.205, 27.381], ["Ru", -1.826, 4.575, 27.381], ["Ru", 2.222, 2.179, 27.379], ["Ru", 0.891, 4.546, 27.421], ["Ru", 3.59, 2.985, 29.53], ["Ru", 4.929, 0.636, 29.501], ["Ru", 0.887, 3.001, 29.499], ["Ru", 2.253, 0.641, 29.5], ["Ru", -0.456, 2.202, 31.625], ["Ru", -1.808, 4.55, 31.626], ["Ru", 2.235, 2.205, 31.625], ["Ru", 0.891, 4.546, 31.646]]}, "run_times": ["r²SCAN relaxation of a bulk crystal, in our DFT code, 2 runs (2 atoms): 6 to 8 s each on 8 vCPUs (AMD EPYC).", "r²SCAN relaxation of the bulk crystals on their common plane lattice, in our DFT code (2 atoms): 31 s on 8 vCPUs (AMD EPYC).", "search for the stack's forms with the learned potentials PET-MAD-XS and PET-MAD, 2 runs (61 atoms): 272 to 424 s each on 16 vCPUs (AMD EPYC).", "r²SCAN relaxation of the stack, in our DFT code, 5 runs (61 atoms): 26 to 57 s each on one H200.", "r²SCAN relaxation of the stack, in our DFT code, 12 runs (61 atoms): 31 to 100 s each on one H100.", "r²SCAN relaxation of the stack, in our DFT code, which ended unfinished (61 atoms): 123 s on one H100.", "r²SCAN single point, in our DFT code, 6 runs (20 to 61 atoms): 309 to 2,574 s each on 16 vCPUs (AMD EPYC, Intel Xeon).", "r²SCAN single point, in our DFT code (61 atoms): 61 s on one H200.", "r²SCAN relaxation of one of the parted halves, in our DFT code, 4 runs (41 atoms): 22 to 30 s each on one H100.", "r²SCAN relaxation of one of the parted halves, in our DFT code, 2 runs (20 atoms): 134 to 136 s each on 16 vCPUs (Intel Xeon).", "PBEsol relaxation of a bulk crystal, in our DFT code (2 atoms): 10 s on 8 vCPUs (AMD EPYC).", "PBEsol single point, in our DFT code, 5 runs (20 to 61 atoms): 71 to 845 s each on 16 vCPUs (AMD EPYC, Intel Xeon).", "RPBE relaxation of a bulk crystal, in our DFT code (2 atoms): 10 s on 8 vCPUs (AMD EPYC).", "RPBE single point, in our DFT code, 5 runs (20 to 61 atoms): 83 to 1,397 s each on 16 vCPUs (AMD EPYC, Intel Xeon).", "r²SCAN transmission in our DFT code, 3 runs (105 atoms): 56 to 323 s each on one H100.", "PBEsol transmission in our DFT code, 2 runs (105 atoms): 62 to 245 s each on one H100.", "LAK transmission in our DFT code, 2 runs (105 atoms): 70 to 375 s each on one H100.", "r²SCAN transmission in our DFT code (105 atoms): 54 s on one H200.", "PBEsol single point, in our DFT code (61 atoms): 42 s on one H200.", "RPBE single point, in our DFT code (61 atoms): 29 s on one H200."]}